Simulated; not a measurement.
{"what": "Modifying a surface, as before an etch: added HBr, on bare InP(110)", "coverage": "3 HBr molecules in the cell, which is 2.0 per nm², or 1/2 for each (1×1) cell of the unreconstructed face", "series": "The coverage changes, through 1, 3, 6, 9 and 12 in the cell.", "method": "Plane-wave PAW DFT in our DFT code, with a smooth cutoff centred on 570 eV, a Γ-centred 3×3 mesh, a dipole correction, and Gaussian smearing of 0.02 eV, extrapolated to zero. Slabs and gases were relaxed in r²SCAN+rVV10. RPBE, rev-vdW-DF2 and HSE06 are single points on the r²SCAN+rVV10 structures and lattice, and of those only rev-vdW-DF2 has dispersion. The cell keeps the untreated lattice, so a modified layer can be strained. Energies have no zero-point, thermal or spin–orbit terms, and none is a barrier. Each slab's energy had a search for lower electronic states, spin-polarised ones included (a lighter one in HSE06). Each gas is the lowest of a few shapes, in each functional's own lowest spin, which needn't be the measured ground state.", "starting_surface": "In₃₀P₃₀, over 147.0 Å². The slab was cut from the bulk crystal, with 5 atomic layers and a bare, relaxed back. The lowest 2 are held.", "search": "Basin hopping with short anneals, on the learned potentials PET-MAD-XS and PET-MAD-S (1.6), which have no spin, tried 6,792 structures, with the added atoms on the surface, in its bonds and beneath it. The lowest structures on like materials and with other added elements were also tried here, first on a learned potential. The surface's own atoms could move, but none was added or lost. A structure didn't count if a molecule had come off (but for a hydride that hydrogen bonds hold), if two like added atoms had bonded, if one lay among the held atoms, or if it stood over 6 Å above the starting top. DFT calculated 16 of them and relaxed 12, with PET-MAD-S choosing the optimiser's steps. The lowest in this cell needn't be the real surface's form, nor one that it can reach.", "known_errors": "This kind's check against measurements passed for structures, and missed for energies and levels. In r²SCAN+rVV10, 25 bond lengths of adatoms on metals, Si and Ge were off by a mean 1.3% (0.03 Å), and the commonest site was right in all 30 layers, though for I on Ni(100) the lowest structure was a rebuilt one, and not the measured overlayer. It overbound H, O, Cl and I on metals by a mean 12% of the bond to the free atom (0.41 eV in 14 cases, against a mark of 8%), and by 28% in the four with a halogen. On those 14, rev-vdW-DF2 erred by 12% and RPBE by 5%. They take the lowest calculated coverage, which can be below the measured one. In r²SCAN+rVV10, eight changes of a work function, ionisation energy or electron affinity were off by a mean 38% (0.51 eV, against a mark of 25%), and 11 of 12 measured signs were right. The largest error was 87% (2.6 eV), for O on diamond, where the search found a rebuilt layer that the real surface needn't have. No binding energy was checked on a semiconductor. Against nine measured enthalpies of reactions among main-group gases, the bare electronic energies were off by a mean 2% (0.16 eV) in r²SCAN+rVV10, 8% in RPBE, 5% in rev-vdW-DF2 and 2% in HSE06. Against four of tungsten's fluorides, which also lack spin–orbit coupling, r²SCAN+rVV10 overbound by a mean 7% (0.9 eV). Removal energies haven't been checked against measurements, and aren't etch rates. They can jump by several eV between coverages, with how well the hole heals. Of about 1,600 whose remaining atoms another calculation also reached, a fifth were over 10% lower with the rest in its lowest known form. RPBE's removal energies can be far below the others'. In one test each on Si, TiN and HfO₂, relaxing the slabs in RPBE at its own volume raised them by 1, 5 and 19% (up to 0.65 eV), which closed under a fifth of that difference. A second search, twice as hard and from another seed, ended over 0.05 eV a cell above or below the first in 3 of 78 plain overlayers, and in 33 of 76 rebuilt layers. Those 33 differed by a median 3% of the mean reaction energy (0.04 eV), and four by over 10%. On the same structures and one k-point, VASP differed from our DFT code by a mean 0.7% in both 173 reaction energies (0.01 eV) and 100 removal energies (0.03 eV).", "lowest_structure_in_r²SCAN+rVV10": "The added atoms lie on the surface, and break none of its back bonds. Still whole: 0 of the 3 HBr.", "reaction_energies_eV (negative is downhill)": [{"reaction": "HBr(g) → HBr(surface, split or whole)", "mean_from_the_starting_surface": {"r²SCAN+rVV10": -1.87, "RPBE": -1.25, "rev-vdW-DF2": -1.67, "HSE06": -1.61}, "methods_on_its_sign": "they agree", "mean_from_1_to_3_in_the_cell": {"r²SCAN+rVV10": -1.94, "RPBE": -1.29, "rev-vdW-DF2": -1.72, "HSE06": -1.67}}], "taking_off_an_atom": {"about": "The energy to take one atom of the surface into the gas, alone or with ligands from within 5 Å. PET-MAD-S ranked up to 12 unlike atoms that have enough within that reach, mostly with only their own and the nearest others, and DFT relaxed what the easiest of those left behind. That had no further search, so each value is an upper bound on its reaction's energy in this cell. A lone atom was taken from a modified site. Bonds and moves are net changes, since a like atom can drop into the hole. Only these products were tried.", "from_this_surface": [{"leaves_as": "InBr(g)", "its_unpaired_electrons_in_r²SCAN+rVV10": 0, "energy_eV": {"r²SCAN+rVV10": 3.12, "RPBE": 1.59, "rev-vdW-DF2": 2.35, "HSE06": 2.66}, "methods_on_the_sign": "they agree", "bonds_cut": {"In–P": 3}, "net_bonds_gained_by_the_rest": {"P–P": 1}, "its_ligands": "It had 1 of its 1 ligand already.", "atoms_tried": 10, "largest_move_of_the_rest_Å": 1.68}, {"leaves_as": "InBr₃(g)", "its_unpaired_electrons_in_r²SCAN+rVV10": 0, "energy_eV": {"r²SCAN+rVV10": 3.92, "RPBE": 2.19, "rev-vdW-DF2": 3.4, "HSE06": 3.18}, "methods_on_the_sign": "they agree", "bonds_cut": {"In–P": 3, "In–Br": 2}, "its_ligands": "It had 1 of its 3 ligands, and took 2 from other atoms.", "atoms_tried": 1, "largest_move_of_the_rest_Å": 0.72}, {"leaves_as": "PBr₃(g)", "its_unpaired_electrons_in_r²SCAN+rVV10": 0, "energy_eV": {"r²SCAN+rVV10": 6.18, "RPBE": 3.98, "rev-vdW-DF2": 5.0, "HSE06": 5.45}, "methods_on_the_sign": "they agree", "bonds_cut": {"In–P": 3, "P–H": 1, "In–Br": 3}, "net_bonds_gained_by_the_rest": {"In–H": 1}, "its_ligands": "It had none of its 3 ligands, and took 3 from other atoms.", "atoms_tried": 2, "largest_move_of_the_rest_Å": 1.78, "with_the_rest_in_its_lowest_known_form": {"about": "Another calculation reached a lower structure of the remaining atoms, by taking PH₃ off the surface with added H (6 in the cell). Getting there from this one may take several hops, which weren't calculated.", "energy_eV": {"r²SCAN+rVV10": 5.45, "RPBE": 3.52, "rev-vdW-DF2": 4.53, "HSE06": 4.8}}}], "from_the_starting_surface": [{"leaves_as": "In(g)", "its_unpaired_electrons_in_r²SCAN+rVV10": 1, "energy_eV": {"r²SCAN+rVV10": 5.54, "RPBE": 4.17, "rev-vdW-DF2": 4.62, "HSE06": 5.3}, "methods_on_the_sign": "they agree", "bonds_cut": {"In–P": 3}, "net_bonds_gained_by_the_rest": {"P–P": 2, "In–P": -2}, "atoms_tried": 2, "largest_move_of_the_rest_Å": 1.55, "with_the_rest_in_its_lowest_known_form": {"about": "Another calculation reached a lower structure of the remaining atoms, by taking InO off the surface with added O (1 in the cell). Getting there from this one may take several hops, which weren't calculated.", "energy_eV": {"r²SCAN+rVV10": 5.02, "RPBE": 3.9, "rev-vdW-DF2": 4.41, "HSE06": 4.75}}}]}, "the_modified_layer": {"about": "All in r²SCAN+rVV10, as means over each group. For the surface's own atoms, two numbers are the values before and after the modification. Bonds are judged by distance. A back bond joins two of the starting surface's atoms, other than H and terminal groups, and counts as broken once it's 25% longer or another atom has gone into it. ICOHP (more negative for a stronger covalent bond, and not a bond energy) and the bond order ICOBI come from our DFT code's own, still provisional projection, and compare only between bonds of the same elements. Bader's charges are left out where their basins are in doubt. Löwdin's depend on the projection, and show only trends.", "added_atoms": [{"atoms": "3 Br, bonded to 1 In", "height_over_those_Å": 1.95, "Bader_charge_e": -0.57, "Löwdin_charge_e": -0.3, "Br–In": {"length_Å": 2.52, "ICOHP_eV": -5.11, "ICOBI": 0.84}}, {"atoms": "3 H, bonded to 1 P", "height_over_those_Å": 1.12, "Bader_charge_e": -0.45, "Löwdin_charge_e": 0.09, "H–P": {"length_Å": 1.415, "ICOHP_eV": -6.49, "ICOBI": 0.95}}], "lowest_and_highest_added_atom_over_the_starting_top_Å": [0.77, 1.84], "mean_distance_to_the_nearest_like_added_atom_Å": {"H": 4.77, "Br": 4.71}, "the_surface's_atoms": [{"atoms": "3 In, bonded to 1 Br of the added atoms", "rise_Å": 0.44, "Bader_charge_e": [0.87, 1.09], "change_of_Löwdin_charge_e": -0.01, "back_bonds_an_atom": {"before": 3.0, "kept": 3.0}, "kept_back_bonds": {"to": "P", "length_Å": [2.512, 2.557], "ICOHP_eV": [-4.89, -4.35], "ICOBI": [0.911, 0.758]}}, {"atoms": "3 P, bonded to 1 H of the added atoms", "rise_Å": -0.33, "Bader_charge_e": [-0.82, -0.14], "change_of_Löwdin_charge_e": 0.2, "back_bonds_an_atom": {"before": 3.0, "kept": 3.0}, "kept_back_bonds": {"to": "In", "length_Å": [2.528, 2.562], "ICOHP_eV": [-4.8, -4.36], "ICOBI": [0.915, 0.759]}}], "broken_back_bonds_in_the_cell": 0}, "levels_eV": {"about": "The edges are the highest filled and lowest empty levels on the mesh, from the vacuum over the top face. The whole slab's are often states of its untreated back, so the upper half's take only levels with a third or more of their weight above about the starting slab's middle, and can jump by 1 eV or more as a level crosses that share. They are a thin slab's, which may be surface states, and aren't the bulk's ionisation energy or electron affinity.", "edges": {"r²SCAN+rVV10": {"before": {"whole_slab": [-5.41, -4.01], "upper_half": [-5.41, -4.01]}, "after": {"whole_slab": [-6.14, -4.65], "upper_half": [-6.14, -4.65]}}, "HSE06": {"before": {"whole_slab": [-5.6, -3.83], "upper_half": [-5.6, -3.83]}, "after": {"whole_slab": [-6.37, -4.5], "upper_half": [-6.37, -4.5]}}}, "rise_of_the_vacuum_level_over_the_held_atoms'_potential": {"r²SCAN+rVV10": 0.71, "RPBE": 0.72, "rev-vdW-DF2": 0.7, "HSE06": 0.75}}, "other_structures": {"others_that_r²SCAN+rVV10_relaxed_to_within_0.01_to_0.2_eV_a_cell": 4, "some_with_other_sites_or_bonds (which needn't be the next lowest)": [{"r²SCAN+rVV10_energy_above_this_one_eV_a_cell": 0.5, "added_atoms": "3 Br bonded to 1 In; 2 H bonded to 1 P; 1 H bonded to 1 P, with at least one of those over 0.6 Å above it. Broken bonds of the surface's own: 0."}]}, "structure": {"about": "Relaxed in r²SCAN+rVV10, in Cartesian Å, and without its 36 deepest atoms.", "cell": [[12.486, 0.0, 0.0], [0.0, 11.772, 0.0], [0.0, 0.0, 28.0]], "added": ["Br 8.37 10.28 12.62", "Br 4.19 10.24 12.50", "Br 8.36 4.25 12.42", "H 6.26 2.24 11.59", "H 10.48 2.24 11.55", "H 6.15 8.16 11.54"], "others": ["P 10.45 7.57 10.84", "P 2.09 1.70 10.84", "P 2.03 7.56 10.81", "In 8.28 11.72 10.59", "In 4.00 0.06 10.55", "In 8.54 5.97 10.55", "P 6.28 7.26 10.46", "P 6.20 1.40 10.46", "P 10.40 1.39 10.42", "In 0.19 0.30 10.16", "In 3.99 6.23 10.16", "In 12.46 6.28 10.14", "In 10.36 8.75 8.59", "In 2.09 2.86 8.56", "In 2.11 8.79 8.54", "P 4.15 10.32 8.49", "P 8.33 10.30 8.48", "P 0.02 4.38 8.48", "P 4.15 4.38 8.47", "P 8.33 4.48 8.47", "P 12.48 10.24 8.47", "In 6.29 2.98 8.46", "In 6.24 8.87 8.45", "In 10.37 2.99 8.41"]}, "beyond_DFT": {"method": "The RPA is exact exchange and the random-phase approximation's correlation on PBEsol's orbitals, in our DFT code, as single points without spin on the r²SCAN+rVV10 structures, and rSE adds renormalised single excitations. The slabs have one shifted k-point, or 2×2 where that needed a large correction, and 10 Å or more of vacuum, and the response a cutoff of 200 eV, with our DFT code's own corrections for the mesh and that cutoff. A 2×2 mesh moved three such energies by at most 2%, and six with large corrections by 1 to 22% (about 0.02 eV at most). 400 eV moved three on Si(100) by about 1%. These values haven't been checked against measurements.", "k_mesh": "1×1", "reaction": "HBr(g) → HBr(surface, split or whole)", "mean_from_the_starting_surface_eV": {"RPA": -1.68, "RPA+rSE": -1.8}}, "run_times": ["r²SCAN+rVV10 relaxation of the starting surface in our DFT code, with other functionals' single points (60 atoms): 1,436 s on 16 vCPUs (AMD EPYC 9755).", "r²SCAN+rVV10 relaxations of a gas in our DFT code, with other functionals' single points, 5 runs (1 to 4 atoms): 99 to 830 s each on 8 vCPUs (AMD EPYC, Intel Xeon).", "relaxations with the treatment undone, on the learned potential PET-MAD-S (1.6): 33 s on 16 vCPUs (AMD EPYC).", "r²SCAN+rVV10 relaxations of the surfaces that products leave behind, in our DFT code, with other functionals' single points (59 atoms): 3,367 s on 16 vCPUs (AMD EPYC).", "HSE06 single points in our DFT code, from r²SCAN+rVV10's states (59 atoms): 3,872 s on 32 vCPUs (AMD EPYC 9755).", "basin hopping on the learned potentials PET-MAD-XS and PET-MAD-S (1.6), 2 runs (66 atoms): 762 to 1,018 s each on 16 vCPUs (AMD EPYC, Intel Xeon).", "r²SCAN+rVV10 relaxations of a coverage's candidates in our DFT code, with other functionals' single points (66 atoms): 2,380 s on 16 vCPUs (AMD EPYC).", "relaxations with a learned potential, and not DFT, 2 runs (66 atoms): 1 to 3 s each on one shared H100.", "r²SCAN+rVV10 relaxations of the surfaces that products leave behind, in our DFT code, with other functionals' single points (62 atoms): 6,057 s on 32 vCPUs (Intel Xeon).", "HSE06 single points in our DFT code, from r²SCAN+rVV10's states (66 atoms): 124 s on one H100.", "a look for atoms to remove, on the learned potential PET-MAD-S (1.6): 25 s on 32 vCPUs (AMD EPYC 9755).", "the RPA on PBEsol's orbitals, in our DFT code, 2 runs (60 to 66 atoms): 58 to 63 s each on one H100.", "the RPA on PBEsol's orbitals, in our DFT code (2 atoms): 13 s on one H200."]}